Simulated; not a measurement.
{"formula": "Tl3CeSb2S6", "space_group": "C2/m", "property": "magnetic ground state among collinear orders", "method": {"name": "r²SCAN+rVV10", "program": "dft", "known_error": "On compounds of Ce, Yb and the actinides in our tests, it told rightly whether a magnet has a net moment or is an antiferromagnet in 29 of 41, and gave moments to 30 of 43 that have no magnetic order. Its competing phases and elements may have used any of our builds. Put on one zero, their energies agreed within 0.13 meV per atom in nine of ten, but about one magnetic run in fifty ended in another state."}, "notes": ["The moments are spins alone, and a site's is that within a sphere whose radius is about 0.4 of its atom's shortest bond.", "The values with spin–orbit coupling rest on a further run, with no atom moved and the spins started along c. All the others leave it out. A small change in Ce's spin doesn't show that the coupling matters little.", "The polarisation is averaged over about 0.1 eV.", "r²SCAN leaves the 4f electron of trivalent Ce at the Fermi level, which can make an insulator a metal. A partly filled 4f shell has several states in r²SCAN, and a calculation can end in one that is up to 0.1 eV per atom above the lowest.", "r²SCAN+rVV10 can give a metal moments that are too large, or that the real one lacks, and can choose the wrong order.", "The moment on Ce is the spin alone, without the orbital moment, which opposes the spin and is usually larger."], "caution": "Some of these results are doubtful; see the notes after them.", "values": {"magnetic_order": "ferromagnetic", "kind_of_order_is_decided_in_this_method": false, "net_moment_μB_per_formula_unit": 0.99, "magnetisation_T": 0.037, "site_moments_μB": {"Ce": 0.99}, "spin_polarisation_at_fermi_level_percent": 100, "with_spin_orbit": {"sizes_of_spin_moments_μB": {"Ce": 0.95}, "net_spin_moment_μB_per_formula_unit": 0.98}, "without_it_on_the_same_k_points": {"sizes_of_spin_moments_μB": {"Ce": 0.99}, "net_spin_moment_μB_per_formula_unit": 1.0}, "list_of_orders": [{"order": "spins opposed in all of the Ce–Ce pairs at 7.05 Å and all at 7.71 Å", "energy_meV_per_magnetic_atom": -62}, {"order": "spins opposed in half of the Ce–Ce pairs at 7.05 Å and none at 7.71 Å", "energy_meV_per_magnetic_atom": -61}, {"order": "spins opposed in half of the Ce–Ce pairs at 7.05 Å and all at 7.71 Å", "energy_meV_per_magnetic_atom": -61}, {"order": "spins opposed in none of the Ce–Ce pairs at 7.05 Å and all at 7.71 Å", "energy_meV_per_magnetic_atom": -0.2}, {"order": "parallel spins", "energy_meV_per_magnetic_atom": 0}]}, "structure": {"cell": {"a": 7.065, "b": 12.2, "c": 7.706, "beta": 107.7}, "sites": [["Tl", "2a", 0, 0, 0], ["Tl", "4g", 0, 0.3356, 0], ["Ce", "2d", 0, 0.5, 0.5], ["Sb", "4h", 0, 0.166, 0.5], ["S", "4i", 0.2239, 0, 0.7019], ["S", "8j", 0.241, 0.3292, 0.7074]], "relaxed_in": "r²SCAN+rVV10", "starting_structure": "a calculated one from the Alexandria database"}, "ground_state": {"method": "r²SCAN+rVV10", "program": "dft", "energy_above_hull_meV_per_atom": 31}, "notes_on_the_results": {"notes": ["By their coarse meshes of k-points, the list's energies can be several meV off.", "One spin's valence bands overlap the other's conduction bands, or nearly do, so the crystal isn't a half-metal. For that and for its polarisation, the Fermi level is found with no smearing, since smearing would put it beyond both of those edges.", "The magnetic order is undecided, since the lowest states are too close to rank with confidence. One of them has opposed spins and no net moment, and the values are for another.", "This is the lowest state found from seven collinear starts. The list's distances and energies, per Ce, are from rougher runs with fewer k-points, on the structure relaxed from parallel spins. With the full k-points, and relaxed only where that promised a gain, the best other state lies within 0.1 meV per Ce of it. The list leaves out further states, from +0.1 up.", "The rougher runs and the final ones disagree by far more than their k-points explain, so they probably reached different fillings of the orbitals. So the differences from parallel spins in the list aren't couplings of the spins, and the order is in doubt.", "The ground state's Fermi level lies less than 0.1 eV above a gap of about 0.9 eV, with 1 electron between them for every 12 atoms. It isn't a half-metal: the majority spin has a gap of 0.11 eV, but the bands that touch have opposite spins."]}}